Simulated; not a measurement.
{"material": "amorphous SiO₂/largely crystalline HfO₂ with an oxide layer of Ge, at 10.9×10¹⁴ cations/cm²", "family": "thinner and thicker dipole layers between amorphous silica and largely crystalline hafnia", "design": {"dopant": "Ge", "codopant": null, "share": 50, "cations": 12}, "added_cations_1e14_per_cm2": {"Ge": 10.88}, "method": "Learned potentials made this structure. NEP89 quenched the two films, and PET-MAD relaxed them, and then, with every mass set to 25 u, melted the middle of the stack at 5000 K, held it at 3200 K for 4.5 ps, cooled it to 1400 K in 9 ps and then to 100 K, and relaxed it. r²SCAN at 500 eV (PAW, Γ point, dipole correction) then relaxed it for up to 12 steps, towards 0.12 eV/Å. Atoms tagged 0 stayed where the potentials put them, and those tagged 2 moved as one body. The undoped stacks' and crystalline oxides' values were calculated beforehand in the DFT code, with the same PAW files. A threshold shift is the vacuum step of a blank, which is the same stack with a layer of HfO₂, less this stack's. The blank's layer has as many cations as this one. What HSE06 adds to the blank is taken from a blank with eight. No cell was tested for whether bonds still join the silica to the hafnia.", "check_against_measurements": "At this dose the method failed its check. With La, Al and Y, mean shifts from the blank were 0.37 V off, where predicting no shift gives 0.29, though the three came out in the measured order. From the stack with no layer, which wasn't the check's zero, they were 0.20 V off. The measured values were interpolated or scaled from other doses, and the other elements and quantities are unchecked at this one. No measured shift was compared for Ge.", "limits": "There is no silicon channel, gate metal or fixed charge, and the layer was put at the interface by hand. The potentials have no explicit long-range electrostatics. PET-MAD's energies favour large dipoles more than r²SCAN's do, so it probably exaggerates differences between layers. The slab's free faces can set its gap. The melt's height is fixed by an assumed volume for each oxide, which the added thickness mostly repeats.", "note": "This is one small glass. Its step scatters from glass to glass by 0.6 to 1.2 V, depending on the layer, so only the mean of many is a prediction. A state's shares are as the DFT code divides it among the atoms, and another division would give other shares.", "zero_of_the_shifts": "The blank only adds HfO₂ to HfO₂, which should shift nothing, yet its vacuum step lies 0.41 ± 0.05 V from that of the stack with no layer, for an unknown cause. So the zero of these shifts is unsure by about that much, and those from the blank were mostly more negative than the measured ones. This layer's mean shift is negative from the blank and positive from the stack with no layer, so the calculation doesn't show which way it moves a threshold.", "threshold_shift_of_all_cells_V": {"mean": -0.323, "standard_error": 0.074, "cells": 127, "mean_from_the_stack_with_no_layer": 0.088}, "r2SCAN": {"vacuum_step_hafnia_less_silica_eV": -1.131, "slab_gap_eV": 3.113, "highest_filled_state_shares": {"O": 0.95, "Si": 0.0, "Hf": 0.04, "Ge": 0.0}, "lowest_empty_state_shares": {"O": 0.6, "Si": 0.03, "Hf": 0.05, "Ge": 0.32}, "threshold_shift_V": 0.431, "largest_force_left_eV_per_angstrom": 0.101, "dopants": {"Ge": {"effective_coordination_number": 3.97, "oxygen_bond_angstrom": 1.758, "share_of_its_oxygens_on_Si": 0.41, "share_of_its_oxygens_on_Hf": 0.32}}, "Si_O_Si_bridges": 40, "oxygens_on_one_Si": 16, "O_O_bonds": 0}, "structure_from_the_learned_potentials": {"cell_angstrom": [10.5, 10.5, 31.0], "elements": "O O O O O O Si Si O Si Si O Si Si O O O Si O O O O O Si O Si O O O O O O Si O O Si Si Si O Si O O O O Si O O O Si O O Si Si Si O Si O O O Si O Si O O O Si O O O Si O O O Hf O Hf O O Hf O O O O O Hf Hf O O O O O O Hf O Hf O O O O Hf O O O O O O Hf Hf Hf Hf O O Hf O O O Hf Hf O O O Hf O O O Hf Hf Hf O Hf O O O Hf Hf O O Hf O O O O O Hf Ge O O Ge O Ge O O O O O Ge Ge O O O O O O Ge Ge O O Ge O O O O O O Ge Ge O O Ge Ge", "tags": "010010110101110000001111100001100101110110010101000011100010001111111111211221122212122212112112111122211112121122222122212122222121121112112111111111111111111111111111111111111111", "positions_angstrom": [[6.141, 8.973, 7.565], [0.31, 2.009, 12.118], [9.391, 1.949, 9.324], [10.166, 5.298, 6.518], [0.928, 7.646, 10.089], [6.963, 2.756, 8.677], [8.331, 3.197, 9.427], [3.349, 7.24, 16.974], [1.742, 6.793, 5.746], [4.312, 8.885, 10.772], [8.683, 5.002, 7.125], [8.822, 0.461, 11.377], [7.323, 3.266, 12.448], [0.056, 9.395, 13.71], [5.403, 3.307, 6.719], [3.148, 7.397, 7.923], [1.824, 9.548, 8.248], [3.17, 6.574, 6.519], [3.683, 3.306, 8.697], [4.172, 9.455, 9.314], [1.924, 7.169, 12.69], [8.3, 2.241, 13.225], [1.629, 3.918, 10.686], [3.166, 3.529, 10.188], [4.479, 7.285, 10.525], [0.199, 6.823, 6.269], [8.494, 9.266, 6.841], [4.538, 7.1, 5.79], [6.724, 8.22, 5.269], [3.044, 2.057, 10.948], [7.604, 4.706, 13.09], [7.877, 6.436, 6.903], [0.592, 8.653, 8.835], [2.509, 3.088, 13.16], [10.077, 9.801, 9.318], [9.031, 0.418, 9.783], [0.647, 7.508, 11.67], [5.154, 10.16, 13.171], [7.638, 0.006, 9.079], [6.692, 6.001, 12.751], [4.226, 3.856, 14.824], [3.407, 5.007, 6.77], [8.854, 4.558, 8.698], [9.922, 8.166, 14.54], [5.357, 8.448, 6.208], [8.85, 3.543, 16.279], [4.016, 9.436, 6.55], [2.441, 1.072, 15.959], [8.147, 7.855, 6.059], [7.968, 3.675, 6.439], [6.979, 1.038, 6.732], [7.304, 10.127, 7.552], [5.011, 5.286, 14.988], [5.12, 5.828, 10.206], [6.576, 10.395, 13.904], [4.506, 4.257, 7.686], [0.11, 7.644, 7.671], [5.345, 5.358, 8.599], [5.458, 9.676, 11.641], [3.329, 9.028, 7.998], [9.567, 7.525, 5.291], [6.842, 2.643, 7.067], [7.886, 3.357, 10.947], [9.782, 0.289, 13.858], [3.614, 2.918, 17.834], [9.441, 1.27, 12.627], [4.144, 4.671, 10.81], [2.061, 6.26, 17.117], [6.462, 5.924, 11.13], [1.725, 2.683, 11.802], [0.082, 8.972, 12.137], [8.11, 6.295, 16.867], [10.403, 3.517, 25.729], [6.957, 9.352, 20.268], [5.066, 5.052, 20.086], [10.402, 10.207, 24.203], [5.152, 9.089, 23.916], [6.75, 2.536, 21.695], [4.935, 6.398, 21.615], [5.151, 6.367, 23.717], [5.152, 3.838, 23.907], [6.9, 3.518, 25.726], [6.781, 0.011, 22.051], [8.652, 9.092, 23.911], [5.141, 1.289, 21.589], [6.902, 4.956, 24.197], [10.404, 6.323, 25.669], [10.4, 1.074, 25.68], [8.76, 0.001, 20.373], [1.651, 9.088, 23.912], [0.058, 5.07, 22.136], [5.395, 8.212, 20.967], [1.651, 7.615, 25.3], [3.482, 10.407, 22.036], [1.573, 6.282, 21.576], [8.653, 3.842, 23.914], [5.141, 0.016, 19.985], [0.044, 7.604, 22.015], [5.355, 2.503, 19.713], [7.024, 3.994, 20.086], [5.159, 1.116, 23.719], [8.652, 6.37, 23.714], [3.399, 8.763, 25.731], [10.477, 10.384, 22.154], [1.111, 2.609, 18.396], [5.093, 10.109, 16.374], [3.59, 3.737, 19.776], [1.652, 2.368, 25.305], [1.684, 0.87, 21.57], [5.151, 7.616, 25.303], [3.183, 2.323, 21.126], [3.335, 5.128, 22.084], [10.404, 4.954, 24.197], [3.402, 6.321, 25.672], [1.656, 6.365, 23.714], [10.4, 8.765, 25.728], [3.402, 10.202, 24.202], [10.172, 8.946, 20.621], [6.901, 6.324, 25.672], [6.902, 8.766, 25.729], [8.653, 1.122, 23.72], [3.618, 9.058, 20.006], [1.654, 3.835, 23.91], [9.207, 8.56, 18.413], [3.403, 3.515, 25.728], [3.403, 4.953, 24.198], [8.651, 7.62, 25.299], [5.153, 2.37, 25.302], [3.404, 1.073, 25.672], [8.614, 1.725, 21.569], [1.648, 1.115, 23.722], [8.312, 7.991, 20.956], [3.497, 0.103, 18.241], [6.902, 10.208, 24.204], [5.325, 1.238, 18.128], [0.596, 7.118, 19.702], [2.023, 5.04, 19.728], [8.652, 2.369, 25.306], [7.063, 0.158, 18.488], [1.632, 9.832, 20.216], [6.906, 1.075, 25.68], [4.315, 8.903, 13.855], [6.821, 5.497, 21.98], [8.832, 6.035, 21.599], [4.211, 2.736, 13.454], [10.319, 5.072, 17.768], [0.124, 1.964, 20.683], [7.516, 4.603, 16.755], [9.984, 0.623, 17.874], [3.316, 10.158, 16.544], [5.73, 2.94, 12.544], [10.084, 5.455, 14.686], [6.624, 8.073, 18.65], [5.243, 5.979, 13.512], [3.087, 7.561, 21.245], [10.057, 2.006, 18.978], [2.72, 8.667, 13.173], [6.321, 1.787, 16.404], [2.94, 9.28, 11.542], [6.628, 4.072, 18.098], [1.619, 9.653, 14.096], [2.776, 8.559, 16.171], [1.294, 3.554, 15.81], [8.57, 10.112, 17.73], [10.327, 4.474, 16.086], [4.242, 0.973, 13.544], [8.052, 9.916, 16.079], [9.336, 6.709, 13.735], [8.402, 2.425, 19.329], [4.349, 6.36, 16.029], [10.013, 6.433, 12.115], [8.692, 3.909, 21.227], [3.746, 7.775, 18.444], [7.655, 7.152, 13.386], [6.597, 0.266, 15.6], [7.999, 7.106, 18.399], [8.2, 5.801, 19.587], [6.477, 4.854, 15.423], [2.115, 2.502, 16.945], [1.098, 5.952, 18.518]]}, "structure_after_r2SCAN": {"cell_angstrom": [10.5, 10.5, 31.0], "elements": "O O O O O O Si Si O Si Si O Si Si O O O Si O O O O O Si O Si O O O O O O Si O O Si Si Si O Si O O O O Si O O O Si O O Si Si Si O Si O O O Si O Si O O O Si O O O Si O O O Hf O Hf O O Hf O O O O O Hf Hf O O O O O O Hf O Hf O O O O Hf O O O O O O Hf Hf Hf Hf O O Hf O O O Hf Hf O O O Hf O O O Hf Hf Hf O Hf O O O Hf Hf O O Hf O O O O O Hf Ge O O Ge O Ge O O O O O Ge Ge O O O O O O Ge Ge O O Ge O O O O O O Ge Ge O O Ge Ge", "tags": "010010110101110000001111100001100101110110010101000011100010001111111111211221122212122212112112111122211112121122222122212122222121121112112111111111111111111111111111111111111111", "positions_angstrom": [[6.141, 8.973, 7.565], [0.47, 1.725, 12.127], [9.391, 1.949, 9.324], [10.166, 5.298, 6.518], [0.942, 7.615, 10.066], [6.963, 2.756, 8.677], [8.331, 3.189, 9.432], [3.72, 6.792, 17.197], [1.742, 6.793, 5.746], [4.382, 8.861, 10.765], [8.683, 5.002, 7.125], [8.877, 0.349, 11.382], [7.44, 3.093, 12.49], [0.174, 9.159, 13.782], [5.403, 3.307, 6.719], [3.148, 7.397, 7.923], [1.824, 9.548, 8.248], [3.17, 6.574, 6.519], [3.683, 3.306, 8.697], [4.172, 9.455, 9.314], [2.093, 7.027, 12.574], [8.456, 2.078, 13.227], [1.714, 3.769, 10.803], [3.238, 3.45, 10.222], [4.568, 7.262, 10.51], [0.199, 6.823, 6.269], [8.494, 9.266, 6.841], [4.538, 7.1, 5.79], [6.724, 8.22, 5.269], [3.179, 1.939, 10.908], [7.777, 4.529, 13.114], [7.877, 6.436, 6.903], [0.592, 8.653, 8.835], [2.64, 2.77, 13.207], [10.077, 9.801, 9.318], [9.035, 0.412, 9.785], [0.747, 7.356, 11.651], [5.299, 9.941, 13.243], [7.638, 0.006, 9.079], [6.858, 5.829, 12.824], [4.269, 3.656, 14.882], [3.407, 5.007, 6.77], [8.854, 4.558, 8.698], [10.132, 7.871, 14.587], [5.357, 8.448, 6.208], [9.144, 3.07, 16.302], [4.016, 9.436, 6.55], [2.55, 0.593, 16.281], [8.147, 7.855, 6.059], [7.968, 3.675, 6.439], [6.979, 1.038, 6.732], [7.304, 10.127, 7.552], [5.274, 4.921, 15.134], [5.174, 5.78, 10.243], [6.733, 10.045, 13.996], [4.506, 4.257, 7.686], [0.11, 7.644, 7.671], [5.345, 5.358, 8.599], [5.553, 9.587, 11.663], [3.329, 9.028, 7.998], [9.567, 7.525, 5.291], [6.842, 2.643, 7.067], [7.89, 3.268, 10.957], [9.867, 0.05, 13.89], [3.589, 2.521, 18.136], [9.568, 1.058, 12.658], [4.205, 4.611, 10.835], [2.555, 5.683, 17.371], [6.494, 5.835, 11.222], [1.862, 2.464, 11.828], [0.176, 8.788, 12.196], [8.158, 5.636, 16.965], [10.741, 2.781, 25.922], [7.301, 8.554, 20.476], [5.422, 4.399, 20.255], [10.74, 9.471, 24.396], [5.49, 8.353, 24.109], [7.027, 1.839, 21.887], [5.286, 5.693, 21.81], [5.489, 5.631, 23.91], [5.49, 3.101, 24.1], [7.238, 2.782, 25.919], [7.186, -0.651, 22.241], [8.99, 8.356, 24.103], [5.44, 0.6, 21.786], [7.24, 4.22, 24.39], [10.742, 5.587, 25.861], [10.738, 0.338, 25.873], [9.088, -0.791, 20.531], [1.989, 8.351, 24.104], [0.398, 4.33, 22.319], [5.732, 7.557, 21.325], [1.989, 6.879, 25.493], [3.794, 9.691, 22.228], [1.887, 5.575, 21.753], [8.991, 3.106, 24.107], [5.534, -0.683, 20.221], [0.399, 6.889, 22.238], [5.589, 1.831, 19.894], [7.338, 3.264, 20.233], [5.497, 0.38, 23.912], [8.99, 5.634, 23.907], [3.737, 8.027, 25.923], [10.795, 9.667, 22.353], [0.892, 2.196, 18.343], [5.276, 9.719, 16.488], [3.88, 3.128, 20.076], [1.99, 1.632, 25.498], [1.978, 0.191, 21.756], [5.489, 6.88, 25.496], [3.483, 1.611, 21.362], [3.671, 4.368, 22.214], [10.742, 4.218, 24.39], [3.74, 5.584, 25.865], [1.994, 5.628, 23.907], [10.738, 8.028, 25.92], [3.74, 9.465, 24.395], [10.523, 8.214, 20.837], [7.239, 5.588, 25.864], [7.24, 8.029, 25.922], [8.991, 0.386, 23.912], [3.949, 8.41, 20.321], [1.992, 3.099, 24.103], [9.447, 7.753, 18.471], [3.741, 2.779, 25.92], [3.741, 4.217, 24.39], [8.989, 6.884, 25.492], [5.491, 1.634, 25.494], [3.742, 0.337, 25.864], [8.848, 0.914, 21.756], [1.986, 0.379, 23.915], [8.688, 7.214, 21.14], [3.857, -0.377, 18.51], [7.24, 9.471, 24.397], [5.772, 0.515, 18.366], [0.993, 6.52, 19.886], [2.244, 4.364, 19.898], [8.99, 1.633, 25.499], [7.349, -0.748, 18.625], [1.97, 9.147, 20.43], [7.244, 0.339, 25.872], [4.433, 8.664, 13.846], [7.159, 4.764, 22.181], [9.151, 5.258, 21.78], [4.344, 2.515, 13.55], [10.574, 4.908, 17.73], [0.404, 1.157, 20.761], [7.692, 3.917, 16.819], [10.194, -0.158, 17.987], [3.507, 9.727, 16.832], [5.847, 2.778, 12.624], [10.26, 5.128, 14.731], [6.882, 7.185, 19.01], [5.508, 5.73, 13.725], [3.446, 6.816, 21.443], [10.195, 1.211, 19.113], [2.834, 8.513, 13.153], [6.813, 1.158, 16.686], [3.028, 9.257, 11.574], [6.946, 3.351, 18.239], [1.741, 9.395, 14.18], [3.036, 8.101, 16.437], [1.522, 3.191, 15.94], [8.828, 9.278, 17.775], [10.539, 4.119, 16.137], [4.443, 0.764, 13.675], [8.215, 9.186, 16.138], [9.544, 6.412, 13.783], [8.534, 1.567, 19.548], [4.79, 6.009, 16.246], [10.192, 6.218, 12.135], [9.012, 3.143, 21.372], [4.125, 7.311, 18.665], [7.879, 6.943, 13.427], [6.85, -0.286, 15.718], [8.275, 6.311, 18.554], [8.586, 5.022, 19.738], [6.617, 4.116, 15.493], [2.188, 2.099, 17.155], [1.45, 5.376, 18.657]]}, "run_times": ["melt and quench of 2 cells with the learned potential PET-MAD, 64 runs (180 atoms): 3,212 to 9,440 s each on 4 vCPUs (AMD EPYC, Intel Xeon).", "r²SCAN relaxation, 128 runs (180 atoms): 86 to 940 s each on 16 vCPUs (AMD EPYC, Intel Xeon).", "HSE06 single point, 4 runs (180 atoms): 495 to 1,134 s each on 16 vCPUs (AMD EPYC)."]}